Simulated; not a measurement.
{"formula": "C32H22Cd2N6O14", "space_group": "P-1", "property": "band gap under pressure", "method": {"name": "r²SCAN+rVV10, from cells of slightly less and more volume with the shape and atoms relaxed, at 0 K", "program": "dft", "known_error": "In our tests of r²SCAN on nine mostly stiff crystals without moments, the gap's dE/d ln V was on average 1.0 eV from the measured one and its dE/dP 7 meV per GPa, though a soft crystal's error per GPa can be many times that."}, "notes": ["Its molecules, chains or layers are only weakly bound to one another, so the modulus, and any slope per GPa, is rough.", "The remaining notes are on the crystal's structure and ground state.", "The gap in r²SCAN+rVV10 is typically 20 to 30% too narrow, by our tests."], "caution": "Some of these results are doubtful; see the notes after them.", "values": {"gap_slope_with_pressure_meV_per_GPa": null, "gap_slope_with_log_volume_eV": null, "least_direct_gap_slope_with_log_volume_eV": null, "hydrostatic_bulk_modulus_GPa": 13.4}, "structure": {"cell": {"a": 8.391, "b": 10.138, "c": 10.331, "alpha": 108.31, "beta": 95.06, "gamma": 102.06}, "sites": [["Cd", "2i", 0.0283, 0.0919, 0.3726], ["C", "2i", 0.0467, 0.8085, 0.2785], ["C", "2i", 0.0663, 0.5623, 0.2795], ["C", "2i", 0.0849, 0.317, 0.2814], ["C", "2i", 0.0932, 0.6692, 0.2198], ["C", "2i", 0.1142, 0.4352, 0.2213], ["C", "2i", 0.1699, 0.6501, 0.1033], ["C", "2i", 0.1945, 0.4173, 0.1073], ["C", "2i", 0.2224, 0.526, 0.0513], ["C", "2i", 0.328, 0.0561, 0.8219], ["C", "2i", 0.3316, 0.8751, 0.6219], ["C", "2i", 0.3796, 0.5698, 0.5663], ["C", "2i", 0.4267, 0.4456, 0.5993], ["C", "2i", 0.4197, 0.2117, 0.4347], ["C", "2i", 0.4221, 0.02, 0.2092], ["C", "2i", 0.4918, 0.0689, 0.8709], ["C", "2i", 0.4952, 0.8801, 0.6637], ["O", "2i", 0.0243, 0.849, 0.4027], ["O", "2i", 0.0136, 0.3324, 0.3855], ["O", "2i", 0.0387, 0.8821, 0.2015], ["O", "2i", 0.1355, 0.2072, 0.2242], ["O", "2i", 0.2977, 0.153, 0.475], ["O", "2i", 0.3344, 0.6056, 0.8848], ["O", "2i", 0.3554, 0.3976, 0.8887], ["N", "2i", 0.2502, 0.9611, 0.6992], ["N", "2i", 0.31, 0.5084, 0.9333], ["N", "2i", 0.4856, 0.3539, 0.4839], ["H", "2i", 0.0087, 0.5771, 0.3715], ["H", "2i", 0.1871, 0.7315, 0.0554], ["H", "2i", 0.2336, 0.3199, 0.0644], ["H", "2i", 0.2549, 0.1221, 0.8808], ["H", "2i", 0.2625, 0.8, 0.5234], ["H", "2i", 0.2679, 0.5301, 0.4885], ["H", "2i", 0.3209, 0.3808, 0.6235], ["H", "2i", 0.2941, 0.0136, 0.1746], ["H", "2i", 0.3531, 0.6417, 0.66], ["H", "2i", 0.4503, 0.8526, 0.029], ["H", "2i", 0.4748, 0.5127, 0.3108]], "relaxed_in": "r²SCAN+rVV10", "starting_structure": "a measured one from the Crystallography Open Database"}, "ground_state": {"method": "r²SCAN+rVV10", "program": "dft", "energy_above_hull_meV_per_atom": 298, "band_gap_eV": 2.32, "magnetic_order": "none"}, "notes_on_the_results": {"notes": ["With 2% less and more volume (steps of 0.02 in ln V), and the shape and atoms relaxed, the pressure changes by +0.29 and −0.25 GPa, which is a bulk modulus of 13.4 GPa. Each 1% of volume changes a by 0.23%, b by 0.10% and c by 0.52%, and the angles too.", "The r²SCAN+rVV10 gap changes by −32 meV when squeezed and by +19 meV when stretched. Those make no single slope. The squeezed side alone gives a dE/d ln V of 1.62 eV and the stretched side 0.97, and neither counts as a result.", "The least direct gap changes by −33 meV when squeezed and by +24 meV when stretched. Those make no single slope. The squeezed side alone gives a dE/d ln V of 1.64 eV and the stretched side 1.21, and neither counts as a result.", "The remaining notes are on the crystal's structure and ground state.", "Its volume ends 5% smaller than in the measured structure from which it began. The calculation leaves out thermal and zero-point expansion."]}, "run_times": {"this_property": ["r²SCAN+rVV10 relaxation in a fixed cell, 11 runs (76 atoms, 60 k-points): from 47 s (4 steps) to 2.6 min (6 steps) on 16 vCPUs, summing to 20 min.", "r²SCAN+rVV10 single point with band energies, 3 runs (76 atoms, bands at 66 k-points): from 36 s (12 k-points) to 48 s (18 k-points) on 16 vCPUs (AMD EPYC), summing to 2.1 min.", "Together these used 5.8 vCPU-hours."]}}